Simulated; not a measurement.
{"material": "amorphous Ge₄₄Ga₂₀Se₃₆", "nominal_atomic_percent": {"Ga": 20.0, "Ge": 44.0, "Se": 36.0}, "how_its_cells_were_made": "A learned potential (a NEP) cooled 6 melts of about 100 atoms (starting temperature 1200 K) at 0.7 K/ps, under 0.3 GPa, and another, PET-MAD, annealed them. VASP, in r²SCAN+rVV10 without spin, then relaxed each glass's atoms and volume at 0 K. The melts were cooled under a load, which was chosen to bring six trial glasses near their measured densities. So fast a quench leaves more disorder than a real glass has, and the composition may really crystallise or unmix.", "cell": "Number 5 of 6. One cell's values scatter about the glass's.", "atoms_in_the_cell": {"Ga": 20, "Ge": 44, "Se": 36}, "structure": {"method": "A learned potential's quench, last relaxed in r²SCAN+rVV10 by our DFT code.", "cubic_cell_side_angstrom": 13.495, "positions_angstrom": {"Ga": [[5.68, 1.45, 1.38], [9.5, 1.96, 2.82], [11.86, 8.61, 2.25], [3.06, 9.62, 6.5], [11.14, 1.98, 12.81], [8.56, 11.79, 4.26], [12.2, 0.49, 4.57], [9.43, 8.19, 11.05], [3.75, 5.53, 9.85], [7.75, 10.4, 13.07], [7.98, 4.85, 2.01], [6.05, 4.25, 12.27], [0.53, 5.95, 9.27], [12.78, 1.81, 9.45], [8.46, 0.28, 9.28], [1.52, 12.19, 9.26], [3.96, 11.64, 11.76], [6.9, 4.02, 8.26], [5.94, 0.43, 6.89], [10.92, 11.42, 9.78]], "Ge": [[0.84, 13.27, 12.4], [8.4, 7.64, 8.89], [13.46, 13.29, 2.63], [0.6, 0.44, 7.91], [8.1, 1.41, 0.97], [10.44, 4.41, 7.28], [4.44, 12.07, 4.04], [13.39, 10.47, 6.51], [1.79, 10.12, 1.61], [3.47, 11.66, 0.63], [4.97, 8.08, 6.51], [1.82, 1.38, 2.21], [4.6, 7.7, 10.54], [6.58, 10.79, 9.11], [4.14, 5.74, 6.16], [3.89, 6.74, 0.87], [6.63, 8.57, 4.74], [6.37, 11.64, 11.42], [1.7, 6.7, 13.05], [12.93, 6.49, 2.77], [11.73, 4.31, 3.37], [9.43, 8.68, 2.86], [3.09, 8.32, 2.59], [2.48, 11.8, 5.49], [3.8, 4.52, 2.04], [11.8, 9.63, 8.3], [5.63, 6.74, 12.56], [5.01, 9.78, 3.33], [0.99, 11.34, 3.56], [1.65, 2.56, 4.42], [0.7, 8.77, 11.98], [1.53, 6.93, 4.01], [12.48, 12.44, 0.49], [13.11, 9.89, 0.49], [8.16, 3.6, 13.33], [2.36, 3.16, 0.47], [3.89, 0.01, 2.18], [2.19, 0.79, 6.11], [2.97, 9.49, 11.06], [6.1, 8.39, 8.7], [9.97, 8.4, 7.15], [12.82, 8.03, 9.99], [8.92, 9.5, 5.15], [2.79, 4.84, 4.28]], "Se": [[5.29, 3.63, 9.98], [7.86, 1.82, 7.53], [1.18, 8.01, 6.12], [5.39, 10.13, 0.99], [11.17, 6.53, 6.26], [11.33, 6.81, 11.41], [7.36, 7.24, 2.71], [13.4, 2.01, 11.84], [13.33, 11.61, 10.9], [6.33, 4.8, 6.12], [6.96, 0.42, 11.09], [2.1, 9.88, 8.81], [9.38, 4.17, 4.01], [9.91, 0.04, 0.01], [2.89, 0.05, 10.74], [10.75, 0.41, 10.0], [5.93, 3.53, 2.8], [4.91, 12.1, 7.99], [6.54, 13.17, 4.6], [4.54, 2.34, 12.92], [8.61, 11.61, 8.14], [12.78, 2.94, 5.16], [11.74, 2.47, 1.79], [9.77, 0.43, 4.68], [12.29, 10.3, 4.17], [9.97, 3.76, 11.86], [8.81, 5.25, 9.12], [4.2, 1.98, 6.49], [12.36, 4.14, 8.93], [10.06, 10.38, 11.86], [12.23, 12.93, 6.76], [8.9, 10.88, 1.88], [0.2, 5.29, 0.85], [7.84, 7.86, 12.97], [2.53, 4.93, 7.87], [1.8, 5.0, 11.26]]}}, "density": {"method": "The volume that VASP's r²SCAN+rVV10 gave after the learned potential's quench.", "known_error": "It was about 4% under the measured density in 32 chalcogenide glasses and films.", "g_per_cm3": 5.02}, "thermal_conductivity": {"method": "Calculated by the harmonic theory of Allen and Feldman, in r²SCAN+rVV10 without spin, by our plane-wave PAW DFT code. That relaxed the cell's atoms again at its volume, to 0.003 eV/Å, and found its force constants by perturbation theory, at 420 eV and Γ. They were interpolated to 4×4×4 wavevectors, with the long-ranged forces of the Born charges. A mode's diffusivity sums its couplings to the others by the heat flux, and we gave that sum's delta function a Gaussian's standard deviation of 0.51 meV, which is four spacings of the lower half of the modes. The modes have Bose–Einstein statistics, and the structure is frozen at every temperature. Anharmonicity, the long free paths of sound waves, any electrons' heat and a film's interfaces are left out.", "known_error": "It usually reads low, and it failed its check on changes. For about 35 chalcogenide glasses and films at room temperature, it gave a median of about 0.75 of the measured value, and 0.6 to 1.15 for eight in ten. Most bulk selenides read about 0.7, as did Ge₂Sb₂Te₅, the best-measured film, while one laboratory's films and two Te-rich glasses mostly read high. It followed the changes among bulk Ge–Ga–Se glasses, but among like tellurides it did worse than assuming none. Other temperatures are unchecked, and many such glasses soften or crystallise below 600 K.", "at_300_k_w_per_m_k": 0.296, "along_x_y_and_z_at_300_k_w_per_m_k": [0.308, 0.288, 0.293], "by_temperature_w_per_m_k": {"100 K": 0.247, "150 K": 0.275, "200 K": 0.287, "250 K": 0.293, "300 K": 0.296, "400 K": 0.3, "500 K": 0.302, "600 K": 0.303}}, "dielectric_response": {"method": "Perturbation theory in r²SCAN+rVV10 by our DFT code, on one shifted k-point, with the ions' part from the harmonic modes at Γ. One soft mode can dominate that part in a cell.", "known_error": "These weren't checked against measurements, and defect levels in a quenched cell's gap can inflate them. In 99 chalcogenide cells the electronic constant was a median 6% above that of a method in VASP, and the static one 9%. In this cell, the program warned that the k-points may be too few for this response.", "electronic_dielectric_constant": 13.8, "static_dielectric_constant": 20.3, "mean_born_charges_e": {"Ga": 2.45, "Ge": 0.71, "Se": -2.23}}, "run_times": ["r²SCAN+rVV10 relaxation, perturbation theory with a field and Allen–Feldman sums in our DFT code (100 atoms): 3,106 s on 16 vCPUs (AMD EPYC)."]}